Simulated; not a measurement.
{"formula": "KCoTc2O8", "space_group": "P-3", "property": "Bader charges", "method": {"name": "r²SCAN+U (U = 2.3 eV on Co), with Bader's analysis of the density", "program": "our DFT code", "known_error": "In our tests on over 100 crystals, our DFT code's and VASP's mean charges of an element differed by 0.01 e in the median, and by about 0.3 e at most, in perchlorates, where our DFT code's match a calculation with all the electrons."}, "notes": ["Sites are numbered by element in the order of the structure's list, and are given only where an element's atoms differ by 0.05 e or more.", "A Bader charge is not an oxidation state: in a salt it's usually smaller, and in an alloy it also counts how the atoms share the space.", "Our own script averages the atoms' charges, and gives any maximum of the density on a bond between two like atoms of a non-metal or metalloid to those atoms.", "Electrons between the atoms, as in an electride, count as an atom's unless the density has a maximum there.", "The remaining notes are on the crystal's structure and ground state.", "r²SCAN+U can choose the wrong magnetic order, or give one to a crystal that really has none."], "caution": "The crystal's structure or ground state is in some doubt; see the notes after the results.", "structure": {"cell": {"a": 5.4, "c": 7.393}, "sites": [["K", "1a", 0, 0, 0], ["Co", "1b", 0, 0, 0.5], ["Tc", "2d", "1/3", "2/3", 0.2625], ["O", "2d", "1/3", "2/3", 0.03], ["O", "6g", 0.0657, 0.3311, 0.3352]], "relaxed_in": "r²SCAN+U (U = 2.3 eV on Co)", "starting_structure": "a calculated one from the Alexandria database"}, "values": {"mean_charges_e": {"K": 0.89, "Co": 1.48, "Tc": 2.5, "O": -0.92}, "charges_of_unlike_sites_e": {"O1": -0.86, "O2": -0.94}, "mean_basin_volumes_Å3": {"K": 19.5, "Co": 8.8, "Tc": 11.8, "O": 16.8}}, "ground_state": {"method": "r²SCAN+U", "program": "our DFT code", "energy_above_hull_meV_per_atom": 74, "magnetic_order": "ferromagnetic"}, "notes_on_the_results": {"notes": ["The remaining notes are on the crystal's structure and ground state.", "The Co ions lie on a symmetry axis and, by a rough count from the net moment, may have their d level partly filled. Uniform strains that split it led to no clearly lower state, but no run started from a Jahn–Teller distortion that alternates from ion to ion. So r²SCAN+U could have missed a gap that needs such a distortion, or an order of the orbitals or charges.", "The ground state's Fermi level lies about 0.3 eV above a gap of about 1.8 eV, with 1 electron between them for every 12 atoms.", "The crystal comes out as a metal with its U, which suits insulators: a U favours moments, and an order of charges or orbitals that would open a gap can be missed."]}, "run_times": {"this_property": ["Our DFT code, r²SCAN+U single point with Bader charges (12 atoms, 486 k-points, spin-polarised): 34 s on 16 vCPUs (Intel Xeon)."]}}